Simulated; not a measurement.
{"formula": "RuH", "space_group": "Fm-3m", "property": "optical response and colour of a metal", "method": {"name": "r²SCAN", "program": "dft", "known_error": "In our tests on 21 metals, its reflectance near 633 nm missed the measured one by 4 percentage points in the median, but by 19 to 28 in copper, TiN and AuAl₂, and in an earlier test by 38 in VN."}, "notes": ["The spectrum is that of independent particles, without local fields or spin–orbit coupling. The free electrons' damping isn't calculated, but taken as 0.1 eV. The transitions between bands are smeared by 0.1 eV, and their lifetimes, which would smooth peaks and dips, are left out.", "A reflectance is a flat surface's at normal incidence, and the colour is that of its mirror reflection in daylight. They and ε are means over polarisations. The film is free-standing and has that mean ε, and the sunlight is AM1.5G. The sphere is far smaller than the wavelength, and a value for a range is a mean over photon energy. The dip is the lowest clear local minimum from 390 to 750 nm, and its place is only rough.", "The lowest plasmon is taken as the first energy at which ε₁ rises through zero with an ε₂ under 2, or under 5 if that zero is sharp. The strongest peak of energy loss can lie far higher."], "structure": {"cell": {"a": 3.969}, "sites": [["Ru", "4a", 0, 0, 0], ["H", "4b", 0.5, 0.5, 0.5]], "relaxed_in": "r²SCAN", "starting_structure": "a calculated one from the Open Quantum Materials Database"}, "values": {"unscreened_plasma_energy_of_free_electrons_eV": 8.74, "lowest_plasmon_eV": 6.77, "interband_onset_eV": null, "reflectance_percent": {"450 nm": 70, "550 nm": 73, "633 nm": 72, "650 nm": 72}, "permittivity_at_633_nm": {"ε1": -18, "ε2": 29}, "dip_in_reflectance": {"wavelength_nm": 700, "reflectance_percent": 71}, "interband_ε2": {"0.5 eV": 56, "0.75 eV": 61, "1 eV": 38, "1.25 eV": 31, "1.5 eV": 27, "2 eV": 27, "3 eV": 8.8, "5 eV": 7.7}, "plasmonic_quality_−ε1/ε2_at_633_nm": 0.61, "colour_CIELAB": {"L*": 89, "a*": -3, "b*": 3, "C*": 4}, "sunlight_absorbed_by_an_opaque_piece_percent": 24, "daylight_through_a_10_nm_film_percent": 15, "absorption_of_a_small_sphere_in_water_um2_per_um3": {"400 to 700 nm": 14, "700 to 1350 nm": 2.7}, "mean_interband_ε2_from_800_to_2500_nm": 43}, "ground_state": {"method": "r²SCAN", "program": "dft", "energy_above_hull_meV_per_atom": 145, "magnetic_order": "none"}, "notes_on_the_results": {"notes": ["The mean ε₁ first rises through zero at 3.33 eV, but with an ε₂ of 12 that is too damped to count as a plasmon. The lowest zero that is sharp, or has little loss, is the plasmon at 6.77 eV.", "Up to 8 eV, the mean ε₂ of the transitions between bands has local peaks of 66 at 0.6 eV and 17 at 3.7 eV. It is already over 1 at 0.3 eV, the lowest energy that is looked at, so no onset is given. A clear window, in which it stays under 1 just above the plasmon, is looked for only where the plasmon lies under 5 eV.", "Between 0.5 and 5 eV, a small sphere of it in water absorbs with its most prominent peak at 3.12 eV, where its cross-section for each volume is 37 μm² per μm³ and ε is −3.7 + 9.2i. By 5 eV that cross-section has risen further, to 69. The sphere's plasmon needs ε₁ near −3.5 and a small ε₂."]}, "run_times": {"this_property": ["r²SCAN single point with independent-particle optics (2 atoms, 15×15×15 k-mesh, 12 empty bands): 11 s on 4 vCPUs (AMD EPYC)."]}}